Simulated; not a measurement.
{"formula": "C10H18AgN3O6", "space_group": "P-1", "property": "refractive index and optical absorption", "method": {"name": "r²SCAN+rVV10 by independent particles, moved to HSE06's gap, without excitons, local fields, phonons or spin–orbit coupling", "program": "dft", "known_error": "In our tests on 54 crystals with direct gaps over 1.2 eV, it missed the refractive index measured below the gap by 3% on average, while Abbe numbers were about a quarter too high, and absorption near the edge was often only half the measured."}, "notes": ["Local fields would lower the index and the absorption most for light polarised perpendicular to its chains.", "The onsets share the error of HSE06's gap. In our tests on 80 compounds of Cu or Ag, HSE06 missed the measured gap by 0.35 eV on average, and was usually too narrow.", "Coordinates of k are in the reciprocal axes of the conventional cell.", "The remaining notes are on the crystal's structure and ground state.", "r²SCAN+rVV10 puts Cu's and Ag's filled d levels too high, so such a compound's gap is typically 0.6 to 1.1 eV too narrow, and can close."], "caution": "Some of these results are doubtful; see the notes after them.", "structure": {"cell": {"a": 7.418, "b": 8.347, "c": 11.6, "alpha": 69.39, "beta": 79.29, "gamma": 86.1}, "sites": [["Ag", "2i", 0.1775, 0.413, 0.2999], ["C", "2i", 0.0986, 0.2447, 0.9563], ["C", "2i", 0.0628, 0.1143, 0.8065], ["C", "2i", 0.119, 0.8301, 0.1869], ["C", "2i", 0.086, 0.7062, 0.0354], ["C", "2i", 0.2207, 0.294, 0.0295], ["C", "2i", 0.171, 0.1528, 0.878], ["C", "2i", 0.1971, 0.7418, 0.1068], ["C", "2i", 0.2079, 0.671, 0.7211], ["C", "2i", 0.4121, 0.7137, 0.6837], ["C", "2i", 0.5396, 0.185, 0.2405], ["O", "2i", 0.1558, 0.2668, 0.1427], ["O", "2i", 0.1517, 0.9017, 0.3572], ["O", "2i", 0.2144, 0.0769, 0.5196], ["O", "2i", 0.3718, 0.3595, 0.9691], ["O", "2i", 0.3927, 0.8246, 0.252], ["O", "2i", 0.3644, 0.3295, 0.577], ["N", "2i", 0.1254, 0.6064, 0.6394], ["N", "2i", 0.2272, 0.8555, 0.2684], ["N", "2i", 0.4718, 0.4426, 0.2967], ["H", "2i", 0.086, 0.077, 0.5563], ["H", "2i", 0.1159, 0.0415, 0.7469], ["H", "2i", 0.1306, 0.7839, 0.7275], ["H", "2i", 0.2219, 0.0339, 0.4514], ["H", "2i", 0.1432, 0.6378, -0.0268], ["H", "2i", 0.1518, 0.6905, 0.55], ["H", "2i", 0.1837, 0.5746, 0.8146], ["H", "2i", 0.187, 0.4944, 0.6357], ["H", "2i", 0.3133, 0.1129, 0.8736], ["H", "2i", 0.3946, 0.1515, 0.2657], ["H", "2i", 0.3414, 0.7079, 0.0972], ["H", "2i", 0.3132, 0.2528, 0.5446], ["H", "2i", 0.5237, 0.5296, 0.2108], ["H", "2i", 0.4832, 0.4925, 0.3634], ["H", "2i", 0.3796, 0.9323, 0.7433], ["H", "2i", 0.4437, 0.2566, 0.6317], ["H", "2i", 0.5622, 0.2606, 0.1408], ["H", "2i", 0.4418, 0.7903, 0.5841]], "relaxed_in": "r²SCAN+rVV10", "starting_structure": "a measured one from the Crystallography Open Database"}, "values": {"refractive_index_at_long_wavelengths": 1.81, "electronic_permittivity": 3.3, "refractive_index_at_589_nm": 2.24, "refractive_index_at_589_nm_by_polarisation": {"at 52° from b": 1.76, "at 41° from a": 1.89, "at 30° from c": 3.05}, "birefringence_at_long_wavelengths": 0.428, "birefringence_at_589_nm": 1.289, "abbe_number": null, "onset_of_direct_absorption_at_1_per_μm_eV": 2.03, "onset_above_band_gap_eV": 0.02, "onset_of_direct_absorption_at_10_per_μm_eV": 2.57, "direct_absorption_at_589_nm_per_μm": 7.6, "efficiency_of_an_ideal_solar_cell_0.5_μm_thick_by_direct_absorption_percent": 19.8}, "ground_state": {"method": "r²SCAN+rVV10", "program": "dft", "energy_above_hull_meV_per_atom": 253, "magnetic_order": "none"}, "notes_on_the_results": {"notes": ["Every transition is moved up by 0.96 eV, which makes the least direct gap 2.00 eV, as in HSE06. That is also its band gap.", "The transition across r²SCAN+rVV10's least direct gap, at the zone-boundary point k = (0, 0.5, 0), is weak: its Kane energy 2|p|²/m is 0.03 eV, as a mean over polarisations. No transition at that point up to 3.0 eV higher has a mean Kane energy of 1 eV.", "Some polarisation reaches 1 per μm at 2.00 eV, and at 3.15 eV all of them do, a spread of 1.15 eV. The first polarisation lies at 33° from c and the last at 47° from c, 53° apart. In between, the strongest absorption falls back to 0.01 per μm, at 2.48 eV.", "Up to 9 eV, the mean ε₂, smoothed by 0.1 eV, has 7 peaks, of which the lowest in energy and the most prominent are 1.4 at 2.2 eV, 2.3 at 2.7 eV, 2.1 at 5.6 eV and 2.2 at 6.7 eV.", "Light of 589 nm lies above the direct gap, so the index there is the real part of a complex one, which we haven't tested and which can change fast with the wavelength. The mean index rises by 0.3248 from 656 to 486 nm, for an Abbe number of 3.7, which doesn't count, since the crystal absorbs at or near those wavelengths.", "The mean indices, the absorption, its onsets and the efficiency are from n and k averaged over the three principal polarisations, whose permittivities are the eigenvalues of the complex tensor. The electronic permittivity is the mean of those eigenvalues in the static limit, and so needn't be the mean index squared. At 589 nm the three polarisations have indices of 1.80, 1.85 and 3.05, and coefficients 4πk/λ of 4.2, 0.64 and 18 per μm. The principal polarisations aren't all linear here, so their indices differ from those of linear ones, which give the birefringence. The onsets that are given for single polarisations are for linear ones, which needn't be these. Where the polarisations differ much, a real film or powder can be far from their mean, depending on its grains' size and orientation.", "Sunlight (AM1.5G) offers 14.5 mA/cm² above the band gap of 2.00 eV, of which a film 500 nm thick on a mirror, with no reflection at its front, absorbs 12.6. With only the radiative loss of a perfect absorber with that gap, a film's efficiency would be 19.8%.", "The remaining notes are on the crystal's structure and ground state.", "The crystal's relaxation moved far from the starting structure.", "Its volume ends 8% smaller and its cell's c ends 17% shorter than in the measured structure from which it began. The calculation leaves out thermal and zero-point expansion."]}, "run_times": {"this_property": ["HSE06 single point with band energies (76 atoms, 18 k-points, bands at 6 k-points): 42 s on 32 vCPUs (AMD EPYC).", "r²SCAN+rVV10 single point with independent-particle optics (76 atoms, 36 k-points, 298 bands, k·p interpolation between the k-points): 70 s on 16 vCPUs (AMD EPYC).", "r²SCAN+rVV10 single point with independent-particle optics (76 atoms, 36 k-points, 1 k-point for the optics, 89 empty bands): 46 s on 16 vCPUs (AMD EPYC).", "Together these used 53 vCPU-minutes."]}}